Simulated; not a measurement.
{"formula": "CuNbO3", "space_group": "C2/m", "property": "point defect", "of": {"defect": "Tb on Cu's site", "site": ["Cu", "4g", 0, 0.1536, 0]}, "method": {"name": "HSE06 supercell at one k-point, with the atoms held where r²SCAN left them after a search in PBEsol, and corrected for its size, with the 4f electrons of Tb held in the core, as many as Tb³⁺ has", "program": "VASP 6.6.1, with our DFT code for the band gap and the permittivities, and pydefect 0.10.1 for the correction", "known_error": "This sort of defect wasn't checked systematically, but donors' levels deeper than 0.1 eV were 0.3 eV from measured ones on average, and anion vacancies' 0.5 eV; any level at which the 4f shell of Tb gains or loses an electron is missing, and so is any charge that needs one."}, "notes": ["The 4f electrons of Tb are held in the core, so any band edge, level or trapping that they would bring is left out.", "Only the nearest neighbours are listed, so longer bonds may be left out.", "The remaining notes are on the crystal's structure and ground state.", "r²SCAN binds monovalent Cu in oxides too weakly against divalent Cu and the metal, by about 0.1 eV for each Cu atom in our test against measurement. So it makes Cu₂O unstable against CuO and Cu, though the real one is stable.", "r²SCAN puts Cu's and Ag's filled d levels too high, so such a compound's gap is typically 0.8 to 1.5 eV too narrow, and can close."], "caution": "Some of these results are doubtful; see the notes after them.", "structure": {"cell": {"a": 9.545, "b": 8.549, "c": 6.746, "beta": 90.47}, "sites": [["Cu", "4g", 0, 0.1536, 0], ["Cu", "4i", 0.2184, 0, 0.2057], ["Nb", "4h", 0, 0.2015, 0.5], ["Nb", "4i", 0.2519, 0, 0.7297], ["O", "4i", 0.1287, 0, 0.4435], ["O", "4i", 0.3161, 0, 0.9803], ["O", "8j", 0.0956, 0.1636, 0.761], ["O", "8j", 0.131, 0.3381, 0.3913]], "relaxed_in": "r²SCAN", "starting_structure": "a measured one from the Crystallography Open Database"}, "values": {"host_band_gap_eV": 2.21, "stable_charges": [2, 1, 0], "further_charges_may_be_stable": true, "transition_levels": [{"charges": "+2/+1", "above_valence_band_eV": 1.59, "below_conduction_band_eV": 0.61}, {"charges": "+1/0", "above_valence_band_eV": null, "below_conduction_band_eV": null}]}, "ground_state": {"method": "r²SCAN", "program": "our DFT code", "energy_above_hull_meV_per_atom": 32, "magnetic_order": "none"}, "notes_on_the_results": {"notes": ["Charges from +2 to 0 were calculated, in a supercell of 80 atoms whose images lie 10.9 Å apart. There, at one mean-value k-point, away from Γ, VASP relaxed eight defect structures with PBEsol, and then, with r²SCAN, the best at each charge that the defect held. A relaxation stops, often at its first step in the second functional, once it is predicted to gain under 4 meV more in the first or 8 meV in the second, and that gain is counted. One that runs out of steps may have up to 50 meV left. The size correction (after Kumagai and Oba) uses a static permittivity of 10 to 26 by axis. Of two sites it is on the one that is lowest at a charge of +2, by 0.65 eV in PBEsol. Its other charges were started only there, and on another site its levels may differ.", "VASP then ran HSE06 on two of the defect's structures and on the perfect cell, with the atoms held. Those are the states that were stable in r²SCAN or might become so, and the hybrid hasn't tested any other charge. The valence-band top is the perfect cell's highest level, moved by r²SCAN's step from its k-point to the true top, and the gap of 2.2 eV is HSE06's by our DFT code.", "As the Fermi level rises through the gap, the defect's charge goes from +2 to +1, then 0. (+2/+1) lies 1.59 eV above the valence-band top and 0.61 eV below the conduction-band bottom. (+1/0) isn't settled: at a charge of 0, a further electron may well be held like the one before it, but this method can't show by how much. It isn't known whether the defect can turn negative.", "Counting from the valence-band top, the study from r²SCAN's energies, in the same gap, has (+2/+1) at 1.66 eV; (+1/0) not settled. That study's energy at a charge of +1 isn't plain r²SCAN's, whose self-interaction tends to spread a carrier. The trapped electron's energy is taken from its orbital, as calculated in the same structure without that carrier. Not all of that study's levels are settled.", "At a charge of +2, it has 6 O at 2.21 to 2.50 Å, where Cu had 2 O at 1.86 Å, and lies 1.3 Å off the site. At a charge of +1, with one unpaired electron and 52% of the atoms' spin on two Nb, it has 6 O at 2.21 to 2.49 Å, where Cu had 2 O at 1.86 Å, and lies 1.3 Å off the site.", "At a charge of +1 a carrier has a wide orbital, which in so small a cell gains up to 0.12 eV too much by exchange with itself, so it may be bound that much less. With self-interaction taken out, the study in r²SCAN traps an electron 0.54 eV from the conduction-band bottom, at a charge of +1. Methods can differ by half an eV or more on such a carrier, even on one structure."]}, "run_times": {"this_property": ["Our DFT code, r²SCAN single point (20 atoms, 36 k-points): 9 s on 4 vCPUs (AMD EPYC).", "Our DFT code, HSE06 single point with band energies (20 atoms, 75 k-points, bands at 5 k-points): 4.6 min on 16 vCPUs (AMD EPYC).", "Our DFT code, r²SCAN single point with band energies (20 atoms, 72 k-points, bands at 4 k-points): 12 s on 4 vCPUs (AMD EPYC).", "Our DFT code, r²SCAN DFPT Γ-point phonons, permittivity and Born charges with their ground state (20 atoms, 96 k-points, further k-points of its own for the field's response): 1.8 min on 16 vCPUs (AMD EPYC).", "pydefect, finite-size charge corrections, 15 runs: 2 to 5 s each on 4 vCPUs, summing to 47 s.", "Its runs, timed or not, include those on the perfect crystal, and the semilocal search for the defect's structures."]}}